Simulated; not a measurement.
{"formula": "Rh2O3", "space_group": "Pbca", "property": "refractive index and optical absorption", "method": {"name": "r²SCAN by independent particles, moved to HSE06's gap, without excitons, local fields, phonons or spin–orbit coupling", "program": "dft"}, "notes": ["The onsets share the error of HSE06's gap. In our tests on 13 compounds of Ru, Rh or Os without moments, to which it gave under 2.3 eV, HSE06's gap was always wider than the measured one, by 0.35 eV on average."], "caution": "Some of these results are doubtful; see the notes after them.", "structure": {"cell": {"a": 5.159, "b": 5.452, "c": 14.738}, "sites": [["Rh", "8c", 0.0008, 0.1795, 0.0758], ["Rh", "8c", 0.0008, 0.25, 0.8217], ["O", "8c", 0.1431, 0.1108, 0.2028], ["O", "8c", 0.1509, 0.6589, 0.5522], ["O", "8c", 0.1993, 0.533, 0.8756]], "relaxed_in": "r²SCAN", "starting_structure": "a calculated one from the Materials Project"}, "values": {"refractive_index_at_long_wavelengths": 3.24, "electronic_permittivity": 10.5, "refractive_index_at_589_nm": 3.67, "refractive_index_at_589_nm_by_polarisation": {"along a": 3.68, "along b": 3.78, "along c": 3.53}, "birefringence_at_long_wavelengths": 0.165, "birefringence_at_589_nm": 0.256, "abbe_number": null, "onset_of_direct_absorption_at_1_per_μm_eV": 2.48, "onset_above_band_gap_eV": 0.08, "onset_of_direct_absorption_at_10_per_μm_eV": 2.88, "direct_absorption_at_589_nm_per_μm": 0, "efficiency_of_an_ideal_solar_cell_0.5_μm_thick_by_direct_absorption_percent": 12.3}, "ground_state": {"method": "r²SCAN", "program": "dft", "energy_above_hull_meV_per_atom": 0, "magnetic_order": "none"}, "notes_on_the_results": {"notes": ["The shift to HSE06's gap, of 1.46 eV, is probably set by d or f levels. It would then be false for the other transitions, and this spectrum far from the real one.", "Every transition is moved up by 1.46 eV, which makes the least direct gap 2.41 eV, as in HSE06. That is also its band gap, to within 0.02 eV.", "The transition across r²SCAN's least direct gap, at Γ, is forbidden or nearly so: its Kane energy 2|p|²/m is under 0.01 eV. The first transition at that point whose mean Kane energy is 1 eV or more lies 0.89 eV higher.", "Some polarisation reaches 1 per μm at 2.45 eV, and at 2.56 eV all of them do, a spread of 0.11 eV. By axis, it is first reached at 2.45 eV along a, 2.56 eV along b and 2.50 eV along c.", "Up to 9 eV, the mean ε₂, smoothed by 0.1 eV, has peaks of 17 at 3.6 eV and 8.6 at 7.1 eV.", "The mean index rises by 0.5265 from 656 to 486 nm, for an Abbe number of 5.1, which doesn't count, since the crystal absorbs at or near those wavelengths.", "Sunlight (AM1.5G) offers 7.4 mA/cm² above the band gap of 2.40 eV, of which a film 500 nm thick on a mirror, with no reflection at its front, absorbs 6.4. With only the radiative loss of a perfect absorber with that gap, a film's efficiency would be 12.3%. That is as uncertain as the absorption near the edge.", "The shift exceeds the gap that it corrects, so the strength of the absorption near the edge is uncertain.", "The remaining notes are on the crystal's structure and ground state.", "In our tests on compounds of Rh, Ir, Pd, Pt or Au with oxygen or a halogen, so narrow a gap in r²SCAN was typically 45 to 65% narrower than HSE06's, which may itself be too wide."], "on_the_method": {"known_error": "In our test on pyrite, in which so large a shift was set by d levels, this method put the edge of absorption over 1 eV too high."}}, "run_times": {"this_property": ["HSE06 single point with band energies (40 atoms, 36 k-points, bands at 6 k-points): 45 s on 32 vCPUs (AMD EPYC).", "r²SCAN single point with independent-particle optics (40 atoms, 80 k-points, 40-point k-mesh for the optics, 387 bands, k·p interpolation between the k-points): 1.8 min on 16 vCPUs (AMD EPYC).", "r²SCAN single point with independent-particle optics (40 atoms, 80 k-points, 1 k-point for the optics, 129 empty bands): 33 s on 16 vCPUs (AMD EPYC).", "Together these used 61 vCPU-minutes."]}}